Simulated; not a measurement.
{"formula": "Co8RhSe8", "space_group": "Fm-3m", "property": "orbital make-up of the electronic states", "method": {"name": "r²SCAN, with Löwdin's projections of the states", "program": "our DFT code", "known_error": "In our tests on 61 crystals, our DFT code and VASP agreed within 0.05 eV on a centre and 1 point on a share nine times in ten, but another choice of orbitals often changes a share by 10 to 60% of itself, and typically moves a centre by 0.1 eV, or by 0.3 for an early metal's d and 0.7 for a metal's p."}, "notes": ["Our DFT code projects the states on free atoms' orbitals, made orthogonal by Löwdin's method, and our own script averages over energy, so counts and shares are approximate.", "A shell's centre is the mean energy of the middle 80% of its filled states, over all its element's atoms, and its marks are the means around their 10% and 90% points. Its count includes its share of the bonds, so a formally empty shell has one too.", "Energies are from the Fermi level, and states are counted down to −12 eV, or −17 for Se 4p. A shell may have gaps between its marks, so its centre is a mean and needn't be a level. Weight in a distant band can pull a mark far out, and the centre too.", "Densities of states are of both spins, and are converged to about 5%, except beside narrow peaks and in dips. Those at the Fermi level are averaged over about 0.1 eV, so beside a steep edge they take in its tail.", "The rest of the states lies in shells that aren't named, such as most elements' outer s, or in no orbital, as between the atoms. Most metals' empty p shells aren't projected on, so their neighbours' counts and shares take in part of that weight.", "These states are calculated without spin–orbit coupling, which would split Se 4p.", "The remaining notes are on the crystal's structure and ground state.", "r²SCAN can give a metal moments that are too large, or that the real one lacks, and can choose the wrong order.", "r²SCAN puts the magnetic metals Cr, Fe and Co too low in energy beside many of their compounds, so this crystal's energy above the hull may be too high."], "caution": "The crystal's structure or ground state is in some doubt; see the notes after the results.", "structure": {"cell": {"a": 10.488}, "sites": [["Co", "32f", 0.3776, 0.3776, 0.3776], ["Rh", "4a", 0, 0, 0], ["Se", "8c", 0.25, 0.25, 0.25], ["Se", "24e", 0.2398, 0, 0]], "relaxed_in": "r²SCAN", "starting_structure": "a guess, made by putting other elements into another crystal's structure, and relaxing or resizing it with learned potentials"}, "values": {"filled_shells": {"Co 3d": {"electrons_per_atom": 7.8, "centre_eV": -2.13, "lower_mark_eV": -4.6, "upper_mark_eV": -0.6}, "Rh 4d": {"electrons_per_atom": 8.2, "centre_eV": -2.97, "lower_mark_eV": -6.1, "upper_mark_eV": -1.5}, "Se 4p": {"electrons_per_atom": 4.5, "centre_eV": -4.81, "lower_mark_eV": -6.6, "upper_mark_eV": -1.9}}, "states_at_the_fermi_level_per_eV_per_atom": 0.45, "mean_states_per_eV_per_atom_in_ranges_from_the_fermi_level": {"−1.5 to 0 eV": 1.06, "−0.3 to 0 eV": 0.42, "0 to 0.3 eV": 0.56, "0 to 1.5 eV": 0.75}, "shares_at_the_fermi_level_percent": {"Co 3d": 73, "Se 4p": 18, "Rh 4d": 2, "the rest": 7}, "states_at_the_fermi_level_per_eV_per_atom_of_its_element": {"Co 3d": 0.69, "Rh 4d": 0.14, "Se 4p": 0.17}}, "ground_state": {"method": "r²SCAN", "program": "our DFT code", "energy_above_hull_meV_per_atom": 68, "magnetic_order": "antiferromagnetic"}, "notes_on_the_results": {"notes": ["Within 1.5 eV of the Fermi level the density of states, per eV and atom and averaged over about 0.1 eV, is highest (1.54) at −0.70 eV. Within 1.5 eV of the Fermi level it is lowest (0.23) at +0.40 eV.", "The remaining notes are on the crystal's structure and ground state.", "In its magnetic order, a distortion strains the crystal by up to 0.7%, which is averaged out in the structure that is given."]}, "run_times": {"this_property": ["Our DFT code, r²SCAN single point with density of states (34 atoms, 100 k-points, 567-point k-mesh for the density of states, spin-polarised): 15 min on 16 vCPUs (Intel Xeon)."]}}